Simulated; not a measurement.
{"formula": "Ba3Sn5", "space_group": "Cmcm", "property": "surface energy and work function", "of": {"face": "(1 1 1)", "termination": "Ba, with Ba at 0.63 Å and Sn at 0.93 Å beneath it as cut"}, "method": {"name": "r²SCAN on a slab", "program": "dft", "known_error": "In our r²SCAN tests, work functions were 0.2 eV too low on average and up to 0.7 (37 faces of 16 crystals), and five elements' mean surface energies within 21% of measurement; compounds' are untested."}, "notes": ["The surface stress is rough: in our test on one face of a metal, it went from 0.8 to 1.9 N/m with the mesh and the thickness.", "The cut breaks 16.8 Ba–Sn (3.52 to 3.85 Å) bonds per nm², for the two new faces together.", "The slab is bare and stoichiometric. A learned potential (PET-OMat) chose its cut and starting positions, from which r²SCAN relaxed it. A reconstruction may have been missed, and no other thickness was tried.", "The values leave out spin–orbit coupling."], "values": {"surface_energy_J_per_m2": 0.47, "work_function_eV": 2.39, "tensile_surface_stress_averaged_over_directions_N_per_m": 0.2, "outer_atoms_move_out_from_slab_middle_A": {"Ba": -0.31}}, "structure": {"cell": {"a": 11.116, "b": 9.123, "c": 11.231}, "sites": [["Ba", "4c", 0, 0.1506, 0.25], ["Ba", "8e", 0.2946, 0, 0], ["Sn", "4c", 0, 0.5542, 0.25], ["Sn", "8f", 0, 0.194, 0.5618], ["Sn", "8g", 0.1906, 0.7876, 0.25]], "relaxed_in": "r²SCAN", "starting_structure": "a measured one from the Crystallography Open Database", "slab": {"atoms": 32, "thickness_A": 11.9, "surface_cell": {"a": 7.19, "b": 13.34, "gamma": 84.0}}}, "ground_state": {"method": "r²SCAN", "program": "dft", "energy_above_hull_meV_per_atom": 11, "magnetic_order": "none"}, "run_times": {"this_property": ["The learned potential PET-OMat, first guess at the structure, which DFT may not use (16 atoms): 8 s on 4 vCPUs (AMD EPYC).", "The learned potential PET-OMat, screening and relaxations of candidate slabs, 3 runs (at most 112 atoms): from 26 s (1 face) to 4.1 min (14 faces) on 16 vCPUs (Intel Xeon), summing to 5.2 min.", "r²SCAN relaxation in a fixed cell (32 atoms, 18 k-points, cell with vacuum, 5 steps): 51 s on 16 vCPUs (AMD EPYC).", "r²SCAN relaxation in a fixed cell (32 atoms, 24 k-points, cell with vacuum, 5 steps): 4 s on one H100 GPU.", "r²SCAN single point (32 atoms, 40 k-points, cell with vacuum): 4 s on one H100 GPU.", "r²SCAN single point, 3 runs: from 3.1 min (16 atoms, 440 k-points) to 4.4 min (32 atoms, 40 k-points, cell with vacuum) on 4 vCPUs (Intel Xeon), summing to 11 min.", "r²SCAN relaxation in a fixed cell, 4 runs (cell with vacuum): from 74 s (16 atoms, 36 k-points, 5 steps) to 3.0 min (32 atoms, 18 k-points, 9 steps) on 16 vCPUs, summing to 7.6 min.", "r²SCAN single point, 6 runs: from 32 s (16 atoms, 384 k-points) to 4.5 min (32 atoms, 32 k-points, cell with vacuum) on 16 vCPUs (Intel Xeon), summing to 10 min.", "Together these used 7.1 vCPU-hours and 9 s of an H100.", "These runs were for 6 cuts of its faces together."]}}